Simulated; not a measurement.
{"formula": "Ga2BiAs", "space_group": "R3m", "property": "plasma frequency and Fermi velocity", "method": {"name": "r²SCAN+rVV10", "program": "The DFT code and BoltzTraP2 26.3.1", "known_error": "In our tests on 28 metals, its plasma frequencies missed the measured ones by 13% in the median and were mostly too high, most of all in the magnets Fe and FeSn, at 1.7 and 2.6 times the measured."}, "notes": ["BoltzTraP2 interpolated the bands from 12546 irreducible k-points. The sums over the Fermi surface are at 300 K, without spin–orbit coupling. The plasma frequency is Drude's, unscreened. All electrons are taken to have one mean free path λ, which isn't calculated. Correlations that make electrons heavier are left out."], "caution": "Some of these results are doubtful; see the notes after them.", "values": {"plasma_frequency_eV": 1.06, "rms_fermi_velocity_1e5_m_per_s": 4.34, "resistivity_times_mean_free_path_1e-16_ohm_m2": 205, "lowest_plasma_frequency_eV": 0.45, "highest_plasma_frequency_eV": 1.26, "resistivity_times_mean_free_path_along_best_axis_1e-16_ohm_m2": 149, "resistivity_times_mean_free_path_along_worst_axis_1e-16_ohm_m2": 811}, "structure": {"cell": {"a": 4.228, "c": 20.827}, "sites": [["Ga", "3a", 0, 0, 0], ["Ga", "3a", 0, 0, 0.4856], ["Bi", "3a", 0, 0, 0.6167], ["As", "3a", 0, 0, 0.1174]], "relaxed_in": "r²SCAN+rVV10", "starting_structure": "a calculated one from the Materials Project"}, "ground_state": {"method": "r²SCAN+rVV10", "program": "dft", "energy_above_hull_meV_per_atom": 79, "magnetic_order": "none"}, "notes_on_the_results": {"notes": ["The plasma frequency is 1.26 eV in the ab plane and 0.45 along c, with a root mean square of 1.06. On their own k-mesh, these sums have 0.061 states per eV and atom at the Fermi level.", "The resistivity times λ is 149 × 10⁻¹⁶ Ω m² in the ab plane and 811 along c, with a harmonic mean of 205.", "In this method it has few carriers, whose number rests on a slight overlap of the bands, so these figures are only rough.", "The remaining notes are on the crystal's structure and ground state.", "Another structure of this formula, one from the Materials Project in space group P-4m2, lies 11 meV per atom below the crystal."]}, "run_times": {"this_property": ["r²SCAN+rVV10 single point with band energies, 2 runs (4 atoms, 500 k-points): 13 s (bands at 98 k-points) and 15 s (bands at 213 k-points) on 4 vCPUs (AMD EPYC).", "r²SCAN+rVV10 single point with band energies, 13 runs (4 atoms, 500 k-points): from 8 s (bands at 320 k-points) to 30 s (bands at 3,137 k-points) on 16 vCPUs (AMD EPYC), summing to 3.7 min.", "BoltzTraP2, band interpolation and Boltzmann transport, 4 runs (4 atoms, 3 bands): from 5 s (98 irreducible k-points) to 15 s (1,513 irreducible k-points) on 4 vCPUs (Intel Xeon), summing to 32 s.", "BoltzTraP2, band interpolation and Boltzmann transport, 2 runs (4 atoms, 3 bands): 68 s (4,336 irreducible k-points) and 11 min (12,546 irreducible k-points) on 32 vCPUs (Intel Xeon).", "Together these used 7.8 vCPU-hours."]}}